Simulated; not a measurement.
{"material": "amorphous ZrO₂", "defect": "interstitial K", "method": "These results are calculated by density functional theory, in the hybrid HSE06 unless a key names another functional. The film is modelled by 6 periodic cells, with no surface, which were chosen from 12 for a low energy and a wide gap. First the learned potential PET-MAD-S 1.6 quenched them from the melt at about 70 K/ps, with springs to keep hot anions from pairing. r²SCAN then aged each by keeping whichever of over 100 local disturbances lowered it, and r²SCAN+rVV10 relaxed it to zero stress. Plain r²SCAN then relaxed its atoms once more. Each site is a random hollow of a cell. The film only relaxes about the defect, and isn't melted or annealed with it, so an impurity that was there during growth may be bonded otherwise. The search can move the defect by a bond or more, and to another place at each charge. Our plane-wave PAW DFT code relaxed each charge at fixed volume and spin, first in r²SCAN (500 eV) from distorted starts and from the neighbouring charges' structures, and then in HSE06 (450 eV) from the best of those, at Γ. Spin–orbit coupling and zero-point motion are left out. Charged cells have Kumagai and Oba's correction, and vertical levels that of Gake et al., both in our own code, with the film's dielectric constants from perturbation theory in r²SCAN, at Γ in one to three of its cells.", "known_error": "In our tests, mostly on vacancies, H and main-group guests in oxides and nitrides, a site's thermodynamic level in HSE06 moved by 0.05 eV in VASP at the same structures (root mean square), by 0.2 in a cell four times as large, and by 0.2 with 60% more starts, which moved a mean of six sites by 0.1. Most hardly moved, and a few by 1 eV or more. Those starts moved HSE06's vertical levels by 0.4 eV, and formation energies in both HSE06 and r²SCAN by 0.2, apart from two sites in Si₃N₄. Where we compared them, HSE06's gaps of such cells lay from about 1.5 eV under measured ones (SiO₂ and AlN) to about 1 over (Nb₂O₅), so whether a level near an edge is in a real film's gap isn't settled.", "check_against_measurements": "In HSE06, eleven vertical levels in amorphous oxides were 0.9 eV from measured absorption, photoemission and detrapping energies (root mean square), which misses our bar of 0.6, though an absorption also has the attraction that these leave out. The error in a change was 1.2 eV, against 2.1 for predicting none. HSE06's thermodynamic levels in two silicate glasses failed against redox potentials in melts: under 80% of pairs were in order, and changes were worse than predicting none. A melt compensates each charge and these cells don't, and the errors follow the defect's charge, by about 1 eV for each unit.", "definitions": "A level is the Fermi level at which two relaxed charges are equal in energy, whatever barrier lies between them. A vertical level keeps the atoms of its first charge, and has no attraction between electron and hole. Each method's edges are its own highest filled and lowest empty levels of the same cell with nothing added. They can be tail states, and they and the film's own traps can lie on the miscoordinated atoms that a fast quench leaves. U is the level at which a charge gains an electron less that at which it loses one. It is given only at sites where every carrier is on or beside the defect, and the spin on the K changes in both steps with no bond between anions made or broken, so its mean needn't be the difference of the mean levels. A carrier counts as spread if under about half of it lies in a sphere of 15 atoms' volume. So small a cell can't hold a shallow, hydrogen-like state. A state with no unpaired electron is spin-restricted. Each method has its own state of each charge, which is the lowest that it found, except that one with a spread carrier has to be 0.7 eV lower to count, and one with a carrier trapped elsewhere 0.5 eV. Charges that weren't tried can be lower, as the film itself can trap further carriers. A bond is any contact within 0.45 Å of the covalent radii's sum that no third atom bridges at over 80°. Formation energies have the Fermi level at the method's own valence edge, and exchange atoms with bcc K. They leave out what the glass itself gained, where undoing the defect shows a gain. If the K held all the change, its formal valence would be the charge.", "charges_tried": ["+1", "0"], "sites": 6, "levels": [{"charges": "+1/0", "above_valence_edge_in_hse06_ev": {"mean": 4.44, "standard_deviation": 0.21, "sites": 6}, "below_conduction_edge_in_hse06_ev": {"mean": 0.77, "standard_deviation": 0.13, "sites": 6}, "above_valence_edge_by_site_in_hse06_ev": [4.57, 4.76, 4.4, 4.16, 4.29, 4.44], "above_valence_edge_in_r2scan_ev": {"mean": 3.58, "standard_deviation": 0.21, "sites": 6}, "notes_on_hse06": ["At all 6 sites a carrier lies mainly on the film's atoms beyond the defect's first neighbours at charge 0, in a trap that the film has anyway or that the defect made."]}], "states_in_hse06": [{"charge": "+1", "sites_where_it_is_the_lowest_of_the_charges_tried_somewhere_in_the_gap": 6, "sites_by_unpaired_electrons": {"0": 6}, "bonds_of_the_added_K": {"O": {"mean_number": 8.3, "mean_length_angstrom": 2.61}}, "formation_energy_in_r2scan_ev": {"mean": -1.66, "standard_deviation": 0.7, "sites": 6}}, {"charge": "0", "sites_by_where_its_carriers_lie": {"some trapped elsewhere in the film": 6}, "sites_where_it_is_the_lowest_of_the_charges_tried_somewhere_in_the_gap": 6, "sites_by_unpaired_electrons": {"1": 6}, "sites_by_element_with_most_spin": {"Zr": 6}, "spin_on_the_added_K_where_the_state_has_unpaired_electrons": {"mean": 0.0, "standard_deviation": 0.0, "sites": 6}, "bonds_of_the_added_K": {"O": {"mean_number": 8.2, "mean_length_angstrom": 2.62}}, "formation_energy_in_r2scan_ev": {"mean": 1.92, "standard_deviation": 0.67, "sites": 6}}], "film": {"cells": 6, "atoms_in_a_cell": {"O": 72, "Zr": 36}, "atoms_of_all_its_cells_by_number_of_bonds_in_r2scan": {"O": {"2": 12, "3": 262, "4": 156, "5": 2}, "Zr": {"5": 6, "6": 79, "7": 109, "8": 21, "9": 1}}, "density_in_r2scan_rvv10_g_per_cm3": 5.51, "static_dielectric_constant_in_r2scan": 21.55, "electronic_dielectric_constant_in_r2scan": 4.72, "gap_in_hse06_ev": 5.21, "gap_in_r2scan_ev": 4.05, "cells_found_to_trap_one_hole_stably_with_nothing_added_in_hse06": "6 of 6", "level_of_that_hole_above_valence_edge_in_hse06_ev": {"mean": 0.97, "standard_deviation": 0.06, "sites": 6}, "cells_found_to_trap_one_electron_stably_with_nothing_added_in_hse06": "6 of 6", "level_of_that_electron_above_valence_edge_in_hse06_ev": {"mean": 4.61, "standard_deviation": 0.12, "sites": 6}}, "run_times": ["a batch of r²SCAN relaxations in our DFT code, 52 runs (108 to 109 atoms): 10 to 559 s each on 16 vCPUs (AMD EPYC).", "a batch of HSE06 relaxations in our DFT code, 25 runs (108 to 109 atoms): 36 to 582 s each on 16 vCPUs (AMD EPYC)."]}